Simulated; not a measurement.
{"formula": "Ca3Cu2O4Br2", "space_group": "I4/mmm", "property": "Raman spectrum", "method": {"name": "harmonic modes at Γ, from force constants by displacements in r²SCAN+rVV10", "program": "The DFT code, with our own scripts for the modes and their symmetries", "known_error": "In our tests on 11 magnets with a gap, ten of them with a U, half of 62 measured Raman lines were met within 1.2%, and nine in ten within 3.8%."}, "notes": ["Only a few kinds of bond are examined in naming a mode's motion, so it may also stretch others.", "The magnetic order has less symmetry than the atoms, and the modes are averaged over its domains, so any splitting that it causes is left out.", "Scattering by magnons is left out.", "The remaining notes are on the crystal's structure and ground state.", "Without a U, the gap in r²SCAN+rVV10 of a compound with moments on an open d shell can be several times too narrow.", "r²SCAN+rVV10 can choose the wrong magnetic order, or give one to a crystal that really has none."], "structure": {"cell": {"a": 3.838, "c": 23.416}, "sites": [["Ca", "2a", 0, 0, 0], ["Ca", "4e", 0, 0, 0.1326], ["Cu", "4e", 0, 0, 0.4348], ["O", "8g", 0, 0.5, 0.0675], ["Br", "4e", 0, 0, 0.3078]], "relaxed_in": "r²SCAN+rVV10", "starting_structure": "a calculated one from the Materials Project"}, "values": {"lines_allowed_by_symmetry": 10, "strongest_line_cm-1": null, "strongest_line_percent_of_area": null, "strongest_line_efficiency_1e-9_per_cm_per_sr": null, "total_efficiency_1e-9_per_cm_per_sr": null, "lines": [{"frequency_cm-1": 58, "symmetry": "Eg", "kinetic_energy_and_motion": "Br 56%, Ca 21%, Cu 15%"}, {"frequency_cm-1": 94, "symmetry": "A1g", "kinetic_energy_and_motion": "Br 53%, Cu 34%"}, {"frequency_cm-1": 113, "symmetry": "Eg", "kinetic_energy_and_motion": "Br 41%, Cu 35%"}, {"frequency_cm-1": 138, "symmetry": "A1g", "kinetic_energy_and_motion": "Cu 62%, Br 36%"}, {"frequency_cm-1": 191, "symmetry": "Eg", "kinetic_energy_and_motion": "Ca 68%, Cu 23%"}, {"frequency_cm-1": 232, "symmetry": "A1g", "kinetic_energy_and_motion": "Ca 73%"}, {"frequency_cm-1": 279, "symmetry": "B1g", "kinetic_energy_and_motion": "O 100%"}, {"frequency_cm-1": 352, "symmetry": "Eg", "kinetic_energy_and_motion": "O 85%"}, {"frequency_cm-1": 425, "symmetry": "A1g", "kinetic_energy_and_motion": "O 81%, Ca 17%"}, {"frequency_cm-1": 614, "symmetry": "Eg", "kinetic_energy_and_motion": "O 87%; stretches Cu–O"}], "optical_modes_by_where_symmetry_allows_them": {"Raman": "4A1g + B1g + 5Eg", "infrared": "4A2u + 5Eu", "neither Raman nor infrared": "B2u"}}, "ground_state": {"method": "r²SCAN+rVV10", "program": "dft", "energy_above_hull_meV_per_atom": 0, "magnetic_order": "antiferromagnetic"}, "notes_on_the_results": {"notes": ["The lines' areas aren't calculated. The DFT code gives a magnet's only in a GGA, and in PBEsol without a U this one has no gap, or almost none.", "A separate calculation of its harmonic spectrum, by frozen waves, found no imaginary mode at its own wavevectors."]}, "run_times": {"this_property": ["r²SCAN+rVV10 finite-difference Γ-point phonons with their ground state, 2 runs (22 atoms, spin-polarised): 3.6 min (64 k-points) and 17 min (270 k-points) on 16 vCPUs.", "PBEsol single point (22 atoms, 36 k-points, spin-polarised): 23 s on 4 vCPUs (Intel Xeon).", "Together these used 5.4 vCPU-hours."]}}